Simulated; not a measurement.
{"formula": "PdB2O4", "space_group": "I-42d", "property": "spin–orbit splittings at the band edges", "method": {"name": "r²SCAN with spin–orbit coupling", "program": "dft", "known_error": "In our tests on 11 semiconductors with no atom heavier than tellurium, r²SCAN's split-off energies were typically 5% under the measured ones (in Carrier and Wei, arXiv:cond-mat/0403409), while its gaps are usually too narrow, and its spin splittings have had only one test against measurement (Sakano et al., arXiv:1205.3005)."}, "notes": ["The bands, and so the gap, were made self-consistent with spin–orbit coupling, with no atom moved.", "Coordinates of k are in the reciprocal axes of the conventional cell.", "The remaining notes are on the crystal's structure and ground state.", "In our tests on compounds of Rh, Ir, Pd, Pt or Au with oxygen or a halogen, the gap in r²SCAN was typically 30 to 50% narrower than HSE06's, which may itself be too wide."], "values": {"r²SCAN_gap_without_the_coupling_eV": 1.22, "r²SCAN_gap_with_the_coupling_eV": 1.2, "valence_top_at": "near k = (0.04, 0, 0.38)", "conduction_bottom_at": "Γ", "valence_spin_splitting_meV": 1, "conduction_spin_splitting_meV": 0, "conduction_spin_splitting_coefficient_α_eV_Å": "under 0.05"}, "structure": {"cell": {"a": 11.685, "c": 5.709}, "sites": [["Pd", "4a", 0, 0, 0], ["Pd", "8d", 0.4196, 0.25, 0.125], ["B", "8d", 0.9992, 0.25, 0.125], ["B", "16e", 0.1483, 0.6846, 0.4465], ["O", "8d", 0.2487, 0.25, 0.125], ["O", "8d", 0.5893, 0.25, 0.125], ["O", "16e", 0.0698, 0.6625, 0.248], ["O", "16e", 0.0736, 0.1872, 0.2913]], "relaxed_in": "r²SCAN", "starting_structure": "a measured one from the Crystallography Open Database"}, "ground_state": {"method": "r²SCAN", "program": "dft", "energy_above_hull_meV_per_atom": 0, "magnetic_order": "none"}, "notes_on_the_results": {"notes": ["Without the coupling, neither edge is a threefold level that lies clear of the other bands, so no split-off energy is given.", "Spins at the valence edge: the band's two branches lie within 1 meV of each other. The edge is a valley away from the k-points at which time reversal makes them meet, so it has no linear coefficient.", "Spins at the conduction edge: the band's two branches lie within 1 meV of each other. Near Γ they have no splitting that is linear in k, or one with a coefficient under 0.05 eV Å."]}, "run_times": {"this_property": ["r²SCAN+SOC single point with band energies (42 atoms, 24 k-points, with a search for the band edges over many further k-points): 73 s on 16 vCPUs (AMD EPYC)."]}}